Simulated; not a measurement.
{"formula": "Eu2AgGa7", "space_group": "P-4m2", "property": "Mössbauer parameters", "of": {"nucleus": "151Eu"}, "method": {"name": "r²SCAN", "program": "dft", "known_error": "In our tests its isomer shifts missed 26 measured ones by 1.3 mm/s on average, of a range of 14."}, "notes": ["The parameters are for atoms at rest. Velocities are for the γ ray of 21.54 keV. The coupling is eQVzz, for the ground level's tabulated quadrupole moment Q of +903 mb (Stone, IAEA, INDC(NDS)-0833, 2021).", "The isomer shift is against EuF₃, from the density at the nucleus by a straight line that is fitted to the measured shifts of 26 sites. It spreads the shifts of Eu(II) about half as widely again as they are measured. For Eu(III) it has held only in oxides and a fluoride. Beside Cl and Br, r²SCAN left that ion partly divalent, and its shift 4 mm/s too low. We haven't compared this nucleus's calculated couplings with measured ones.", "Spin–orbit coupling is left out, which can move the gradients at and beside Eu. In our tests it moved some heavy elements' by next to nothing, and Bi's in Bi₂Se₃ by over half.", "The gradients are those of the magnetic state, whose order, uneven filling of the orbitals or slight distortion can give a site a gradient or an asymmetry that the structure's symmetry forbids.", "In a metal, Eu that is really trivalent or of intermediate valence can come out too nearly divalent, with a shift that is several mm/s too low.", "Where the asymmetry is near 1, the signs and Vzz's axis say little.", "The remaining notes are on the crystal's structure and ground state.", "r²SCAN puts Eu's filled 4f levels too high, which narrows the gap of a compound of divalent Eu or closes it, and its volume can be 5% too small.", "r²SCAN can choose the wrong magnetic order in a metal."], "caution": "The crystal's structure or ground state is in some doubt; see the notes after the results.", "values": {"sites": {"Eu": {"isomer_shift_mm_per_s": -10.5, "quadrupole_coupling_mm_per_s": -4.84, "Vzz_1e21_V_per_m2": -3.85, "asymmetry": 0.93, "Vzz_axis": "at right angles to c"}}}, "structure": {"cell": {"a": 4.329, "c": 10.766}, "sites": [["Eu", "2g", 0, 0.5, 0.2541], ["Ag", "1a", 0, 0, 0], ["Ga", "1b", 0.5, 0.5, 0], ["Ga", "1c", 0.5, 0.5, 0.5], ["Ga", "1d", 0, 0, 0.5], ["Ga", "2g", 0, 0.5, 0.6344], ["Ga", "2g", 0, 0.5, 0.8646]], "relaxed_in": "r²SCAN", "starting_structure": "a calculated one from the Materials Project"}, "ground_state": {"method": "r²SCAN", "program": "dft", "energy_above_hull_meV_per_atom": 0, "magnetic_order": "antiferromagnetic", "kind_of_order_is_decided_in_this_method": false}, "notes_on_the_results": {"notes": ["No hyperfine field is given, since in our tests at Eu and Gd its contact part was 3 to 8 times the whole measured field.", "The remaining notes are on the crystal's structure and ground state.", "The magnetic order is undecided, since the lowest states are too close to rank with confidence."]}, "run_times": {"this_property": ["r²SCAN single point with electric field gradients, 2 runs (10 atoms, spin-polarised): 3.4 min (968 k-points) and 3.6 min (1,960 k-points) on 16 vCPUs (Intel Xeon)."]}}